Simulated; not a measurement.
{"formula": "Ba2La2Mg2TiWO12", "space_group": "P-3m1", "property": "orbital make-up of the electronic states", "method": {"name": "r²SCAN, with Löwdin's projections of the states", "program": "our DFT code", "known_error": "In our tests on 61 crystals, our DFT code and VASP agreed within 0.05 eV on a centre and 1 point on a share nine times in ten, but another choice of orbitals often changes a share by 10 to 60% of itself, and typically moves a centre by 0.1 eV, or by 0.3 for an early metal's d and 0.7 for a metal's p."}, "notes": ["Our DFT code projects the states on free atoms' orbitals, made orthogonal by Löwdin's method, and our own script averages over energy, so counts and shares are approximate.", "A shell's centre is the mean energy of the middle 80% of its filled states, over all its element's atoms, and its marks are the means around their 10% and 90% points. Its count includes its share of the bonds, so a formally empty shell has one too.", "What a shell has below the lowest energy that is counted, as in the 2s bands of N, O and F, is left out, so its count can be short.", "Energies are from the valence-band top, and states are counted down to −12 eV, or −17 for Ba 5p. A shell may have gaps between its marks, so its centre is a mean and needn't be a level. Weight in a distant band can pull a mark far out, and the centre too.", "The shares of the highest filled and the lowest empty state are means over any states that are degenerate with them. Those within 0.3 eV can differ, since a flatter band nearby can outweigh that state.", "The rest of the states lies in shells that aren't named, such as most elements' outer s, or in no orbital, as between the atoms. Most metals' empty p shells aren't projected on, so their neighbours' counts and shares take in part of that weight.", "The empty d shell of Ba is projected on for the shares, and not for the counts.", "The d shells of Ba and La are wide enough to take in part of the neighbours' states, so their weight in the filled states can be too high.", "The f shell of La is empty in the free atom, so its count is mixed in from other states, and its weight in the filled states depends much on the projection.", "These states are calculated without spin–orbit coupling, which would split Ba 5p and W 5d.", "The remaining notes are on the crystal's structure and ground state.", "The gap in r²SCAN is typically 20 to 30% too narrow, by our tests."], "caution": "The crystal's structure or ground state is in some doubt; see the notes after the results.", "values": {"filled_shells": {"Ba 5p": {"electrons_per_atom": 5.9, "centre_eV": -10.62, "lower_mark_eV": -11.0, "upper_mark_eV": -8.8}, "La 5d": {"electrons_per_atom": 1.1, "centre_eV": -2.49, "lower_mark_eV": -3.8, "upper_mark_eV": -0.9}, "La 4f": {"electrons_per_atom": 0.2, "centre_eV": -1.51, "lower_mark_eV": -3.3, "upper_mark_eV": -0.4}, "Ti 3d": {"electrons_per_atom": 1.9, "centre_eV": -3.05, "lower_mark_eV": -4.0, "upper_mark_eV": -1.9}, "W 5d": {"electrons_per_atom": 3.1, "centre_eV": -4.49, "lower_mark_eV": -5.8, "upper_mark_eV": -3.7}, "O 2p": {"electrons_per_atom": 5.1, "centre_eV": -2.19, "lower_mark_eV": -4.4, "upper_mark_eV": -0.6}}, "shares_within_0.3_eV_of_the_valence_band_top_percent": {"O 2p": 95, "La 5d": 2, "La 4f": 1, "the rest": 2}, "shares_within_0.3_eV_of_the_conduction_band_bottom_percent": {"W 5d": 60, "O 2p": 23, "Ba 5d": 9, "Ti 3d": 2, "La 5d": 1, "La 4f": 1, "the rest": 5}, "shares_of_the_highest_filled_state_percent": {"O 2p": 95, "La 4f": 4, "the rest": 1}, "shares_of_the_lowest_empty_state_percent": {"W 5d": 65, "O 2p": 17, "Ba 5d": 11, "Ti 3d": 1, "La 5d": 1, "La 4f": 1, "the rest": 4}}, "structure": {"cell": {"a": 5.634, "c": 27.583}, "sites": [["Ba", "2c", 0, 0, 0.372], ["Ba", "2d", "1/3", "2/3", 0.2848], ["Ba", "2d", "1/3", "2/3", 0.5432], ["La", "2c", 0, 0, 0.1226], ["La", "2d", "1/3", "2/3", 0.0403], ["La", "2d", "1/3", "2/3", 0.8022], ["Mg", "2c", 0, 0, 0.2447], ["Mg", "2d", "1/3", "2/3", 0.4142], ["Mg", "2d", "1/3", "2/3", 0.9197], ["Ti", "1a", 0, 0, 0], ["Ti", "2d", "1/3", "2/3", 0.163], ["W", "1b", 0, 0, 0.5], ["W", "2d", "1/3", "2/3", 0.6713], ["O", "6i", 0.1602, 0.8398, 0.4593], ["O", "6i", 0.1636, 0.8364, 0.9603], ["O", "6i", 0.1659, 0.8341, 0.2005], ["O", "6i", 0.1751, 0.8249, 0.7125], ["O", "6i", 0.4935, 0.5065, 0.6307], ["O", "6i", 0.4975, 0.5025, 0.1224]], "relaxed_in": "r²SCAN", "starting_structure": "a calculated one from the Materials Project"}, "ground_state": {"method": "r²SCAN", "program": "our DFT code", "energy_above_hull_meV_per_atom": 45, "magnetic_order": "none"}, "notes_on_the_results": {"notes": ["The highest energy at which Ba 5p holds most of the states is −10.21 eV, and the next band begins 4.30 eV above that.", "The remaining notes are on the crystal's structure and ground state.", "Another structure of this formula, one from the Materials Project in space group C2/m, lies 25 meV per atom below the crystal."]}, "run_times": {"this_property": ["Our DFT code, r²SCAN single point with density of states, 2 runs (60 atoms, 75 k-points, 432-point k-mesh for the density of states): 4.7 to 4.8 min each on 16 vCPUs (Intel Xeon).", "Of these, the runs added for the analysis of the shells (methods run: r²SCAN) used 77 vCPU-minutes.", "Of these, the runs added for the analysis of the band edges (methods run: r²SCAN) used 75 vCPU-minutes.", "A calculation may also rest on runs that weren't added for it."]}}